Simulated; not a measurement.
{"formula": "Ba2MnV2O8(OH)", "space_group": "P2_1/m", "property": "magnetocrystalline anisotropy and orbital moments", "method": {"name": "r²SCAN with spin–orbit coupling, in the projected form, by second variation, without the spins' canting", "program": "dft", "known_error": "Our tests hardly cover such a crystal, and so don't give its error. r²SCAN has no unique form for spins that can tilt. On 60 random magnets with small cells, in the DFT code but with older PAW data and coarser k-meshes, the spin–orbit part in its multicollinear form, which we trust less, differed from the projected form's by a median of 21%, and had the other sign for 6."}, "notes": ["These values belong to the calculated collinear order, which may well not be the real one, and another order would have others.", "The anisotropy field is 2K/M, the magnetic hardness is √(K/μ₀M²), and the bound on the energy product is for a coercivity as large as that field.", "The anisotropy is for 0 K, and includes the dipolar energy. We haven't tested the orbital moments against measurements.", "An element's sites are numbered as they come in the structure.", "The remaining notes are on the crystal's structure and ground state.", "In our tests on oxides, the gap in r²SCAN with a U missed measured ones by 0.5 eV on average, and was about as often too wide as too narrow.", "r²SCAN+U can choose the wrong magnetic order, or give one to a crystal that really has none."], "caution": "Some of these results are doubtful; see the notes after them.", "structure": {"cell": {"a": 7.884, "b": 6.213, "c": 9.057, "beta": 112.2}, "sites": [["Ba", "2e", 0.2661, 0.25, 0.7584], ["Ba", "2e", 0.6764, 0.25, 0.5895], ["Mn", "2a", 0, 0, 0], ["V", "2e", 0.0489, 0.25, 0.3311], ["V", "2e", 0.4487, 0.25, 0.1736], ["O", "2e", 0.2142, 0.25, 0.0504], ["O", "2e", 0.2686, 0.25, 0.4528], ["O", "2e", 0.5699, 0.25, 0.054], ["O", "2e", 0.8368, 0.25, 0.9389], ["O", "2e", 0.9273, 0.25, 0.4469], ["O", "4f", 0.0059, 0.0132, 0.2145], ["O", "4f", 0.4947, 0.5307, 0.7048], ["H", "2e", 0.7422, 0.25, 0.9877]], "relaxed_in": "r²SCAN+U (U = 1.7 eV on Mn and 1 eV on V)", "starting_structure": "a measured one from the Crystallography Open Database"}, "values": {"anisotropy_constant_MJ_per_m3": 0.067, "anisotropy_energy_meV_per_magnetic_atom": 0.086, "easy_axis": "[1 0 0.24]", "hard_axis": "[0.13 0 1]", "direction_is_clear_of_the_known_error": null, "anisotropy_field_T": 0.74, "magnetic_hardness_parameter": 1.28, "bound_on_the_energy_product_kJ_per_m3": 10, "spin_magnetisation_T": 0.23, "orbital_moments_μB": {"spins along [1 0 0.24]": {"Mn": -0.016}, "spins along b": {"Mn": -0.011}}}, "ground_state": {"method": "r²SCAN+U", "program": "dft", "energy_above_hull_meV_per_atom": 0, "magnetic_order": "ferromagnetic", "kind_of_order_is_decided_in_this_method": false}, "notes_on_the_results": {"notes": ["These values may be far off, even in sign, since it is an insulator whose Mn has 4 of one spin's d orbitals, and none of the other's, over 80% full.", "Spin–orbit coupling is added to the collinear state by second variation. In r²SCAN the spin moments within atomic spheres are Mn 3.29, V2 0.03, O1 0.09 μB. This calculation leaves out the U, so its moments and gap differ from the ground state's. Without spin–orbit coupling, and on a rough k-mesh, the gap is about 0.7 eV.", "The easiest direction comes out as [1 0 0.24]. Spins along b cost 0.086 meV per magnetic atom more, and along [0.13 0 1], the hardest, 0.440. The barrier between the first two is K = 0.067 MJ/m³. In our tests on insulators semilocal functionals have missed by as much as this K, so which direction is easiest is in some doubt.", "In meV per magnetic atom, the energy along b less that along [1 0 0.24] is made of +0.165 from spin–orbit coupling in second variation and −0.079 from the dipolar fields between the atoms (without a sample's shape). Half the change in each element's spin–orbit energy is Ba −0.001, Mn +0.163, V +0.007, O −0.003, H +0.000. That splits what two elements cause together equally between them, and would add up to the first part if second order were exact.", "Orbital moments are means over a site's atoms, projected on orthogonalised (Löwdin) atomic orbitals, in second variation, and positive where parallel to the atom's spin.", "The dipolar part is summed over the spin density of the run without spin–orbit coupling. It leaves out each atom's field on itself, taking an atom to be all the points that lie nearest to it. With touching spheres as the atoms, it would be −0.071 meV per magnetic atom, in place of −0.079.", "In its projected form, r²SCAN sees the spin density only along the direction that is being tested, so a tilt of the spins away from that direction has no exchange field. Symmetry lets the spins cant when they lie along some of these directions. The projected form leaves out the energy of that canting, which can exceed the whole anisotropy, and reverse its sign. Second variation in the multicollinear form, which includes canting but can also give an ion a false anisotropy, above all one of spin ½, would make the whole energy along b less that along [1 0 0.24] +0.096 meV per magnetic atom, in place of +0.086.", "The finest k-mesh has 384 points, with a smearing of 0.05 eV. The directions are compared by their free energies at that smearing. The PAW data and the cutoff, of 594 eV, are the defaults of the DFT code.", "The remaining notes are on the crystal's structure and ground state.", "The magnetic order is undecided, since the lowest states are too close to rank with confidence."]}, "run_times": {"this_property": ["r²SCAN single point (30 atoms, 48 k-points, spin-polarised): 32 s on 8 vCPUs (Intel Xeon).", "NumPy and SciPy, dipolar sum over the spin density: 21 s on 8 vCPUs (Intel Xeon).", "r²SCAN single point with force-theorem magnetic anisotropy, continued from the converged state, 3 runs (30 atoms, 48 k-points, spin-polarised): from 79 s to 6.2 min (384-point k-mesh for the non-self-consistent bands) on 8 vCPUs (Intel Xeon), summing to 13 min.", "Together these used 1.9 vCPU-hours."]}}